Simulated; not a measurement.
{"series": "Responses to fields and strains: ZrO2 with n Zn on cation sites and n anion vacancies, in a cell of 32 formula units, stress-free", "what_changes": "the number n", "about": "These values are gathered from the members' own records, and the series may have further members that aren't given here. A pair of members is compared in the methods that have both. The methods disagree on it if two put it in opposite orders, each by more than any stated margin, and it's otherwise too close to tell if one is within that margin. Signs are counted likewise. A percentage is null where the mean size is within the margin. Agreement between methods doesn't show that they're right.", "quantities": [{"quantity": "the polar phase's mean static permittivity", "methods_and_checks": ["DFT, for one domain at 0 K, from structures that the learned potential PET-MAD proposed. Each functional has its own relaxations. Against measurements, the static permittivity of stress-free cells in r²SCAN+rVV10 had errors of −31 to +145% (8 values) in HfO2 and its alloys and −11 to +27% (6 values) in ZrO2 and its alloys."], "members": [{"member": "n = 0 (Zr32O64)", "r²SCAN+rVV10": 25.0, "r²SCAN": 25.8, "PBEsol": 26.4, "LDA": 24.5, "HSE06": 24.8}, {"member": "n = 1 (Zr31ZnO63)", "r²SCAN+rVV10": 25.1, "r²SCAN": 25.8, "PBEsol": 26.4, "LDA": 24.7, "HSE06": 24.8}, {"member": "n = 2 (Zr30Zn2O62)", "r²SCAN+rVV10": 26.6, "r²SCAN": 27.2, "PBEsol": 27.5, "LDA": 27.1, "HSE06": 26.1}, {"member": "n = 3 (Zr29Zn3O61)", "r²SCAN+rVV10": 24.3, "r²SCAN": 25.0, "PBEsol": 25.8, "LDA": 24.5, "HSE06": 24.2}], "agreement": {"margin": 0.3, "all methods": {"on_each_member's_sign": {"agree": 4, "disagree": 0}, "on_each_pair's_order": {"agree": 3, "disagree": 0, "too_close_to_tell": 3}}, "r²SCAN against r²SCAN+rVV10": {"on_each_member's_sign": {"agree": 4, "disagree": 0}, "on_each_pair's_order": {"agree": 5, "disagree": 0, "too_close_to_tell": 1}, "mean_difference": 0.7, "mean_absolute_difference_as_percent_of_the_mean_size": 2.8, "mean_absolute_difference_in_changes_between_members_as_percent_of_their_mean_size": 8.6}, "PBEsol against r²SCAN+rVV10": {"on_each_member's_sign": {"agree": 4, "disagree": 0}, "on_each_pair's_order": {"agree": 5, "disagree": 0, "too_close_to_tell": 1}, "mean_difference": 1.27, "mean_absolute_difference_as_percent_of_the_mean_size": 5.0, "mean_absolute_difference_in_changes_between_members_as_percent_of_their_mean_size": 27.1}, "LDA against r²SCAN+rVV10": {"on_each_member's_sign": {"agree": 4, "disagree": 0}, "on_each_pair's_order": {"agree": 3, "disagree": 0, "too_close_to_tell": 3}, "mean_difference": -0.05, "mean_absolute_difference_as_percent_of_the_mean_size": 1.6, "mean_absolute_difference_in_changes_between_members_as_percent_of_their_mean_size": 51.4}, "HSE06 against r²SCAN+rVV10": {"on_each_member's_sign": {"agree": 4, "disagree": 0}, "on_each_pair's_order": {"agree": 5, "disagree": 0, "too_close_to_tell": 1}, "mean_difference": -0.275, "mean_absolute_difference_as_percent_of_the_mean_size": 1.1, "mean_absolute_difference_in_changes_between_members_as_percent_of_their_mean_size": 18.6}}}, {"quantity": "the polar phase's e33, in C/m²", "methods_and_checks": ["DFT, for one domain at 0 K, from structures that the learned potential PET-MAD proposed. Each functional has its own relaxations. Signs are for an axis along the polarisation, as counted from the fluorite structure. This quantity wasn't checked against measurements in HfO2 or ZrO2."], "members": [{"member": "n = 0 (Zr32O64)", "r²SCAN+rVV10": -1.66, "r²SCAN": -1.48, "PBEsol": -1.56, "LDA": -1.78, "HSE06": -1.41}, {"member": "n = 1 (Zr31ZnO63)", "r²SCAN+rVV10": -1.52, "r²SCAN": -1.32, "PBEsol": -1.42, "LDA": -1.67, "HSE06": -1.23}, {"member": "n = 2 (Zr30Zn2O62)", "r²SCAN": -0.92, "LDA": -1.03, "HSE06": -0.88}, {"member": "n = 3 (Zr29Zn3O61)", "r²SCAN": -0.84, "PBEsol": -0.93, "LDA": -1.1, "HSE06": -0.8}]}, {"quantity": "the polar phase's d33 with its plane clamped, in pm/V", "methods_and_checks": ["DFT, for one domain at 0 K, from structures that the learned potential PET-MAD proposed. Each functional has its own relaxations. Signs are for an axis along the polarisation, as counted from the fluorite structure. This quantity wasn't checked against measurements in HfO2 or ZrO2."], "members": [{"member": "n = 0 (Zr32O64)", "r²SCAN+rVV10": -4.43, "r²SCAN": -3.9, "PBEsol": -4.29, "LDA": -4.76, "HSE06": -3.56}, {"member": "n = 1 (Zr31ZnO63)", "r²SCAN+rVV10": -4.11, "r²SCAN": -3.52, "PBEsol": -3.97, "LDA": -4.52, "HSE06": -3.17}, {"member": "n = 2 (Zr30Zn2O62)", "r²SCAN": -2.47, "PBEsol": -2.8, "LDA": -2.56, "HSE06": -2.29}, {"member": "n = 3 (Zr29Zn3O61)", "r²SCAN": -2.42, "PBEsol": -2.76, "LDA": -3.1, "HSE06": -2.26}]}, {"quantity": "the tetragonal phase's mean static permittivity", "methods_and_checks": ["DFT, for one domain at 0 K, from structures that the learned potential PET-MAD proposed. Each functional has its own relaxations. Against measurements, the static permittivity of stress-free cells in r²SCAN+rVV10 had errors of −31 to +145% (8 values) in HfO2 and its alloys and −11 to +27% (6 values) in ZrO2 and its alloys."], "members": [{"member": "n = 0 (Zr32O64)", "r²SCAN+rVV10": 48.7, "r²SCAN": 56.8, "PBEsol": 51.5, "LDA": 40.2, "HSE06": 52.3}, {"member": "n = 1 (Zr31ZnO63)", "r²SCAN+rVV10": 46.2, "r²SCAN": 53.4, "PBEsol": 49.5, "LDA": 38.9, "HSE06": 50.8}, {"member": "n = 2 (Zr30Zn2O62)", "r²SCAN+rVV10": 40.4, "r²SCAN": 42.9, "PBEsol": 43.0, "LDA": 37.9, "HSE06": 41.1}, {"member": "n = 3 (Zr29Zn3O61)", "note": "In every method the tetragonal cell has distorted with the cell's own period, and only 44 to 50% of the Hf and Zr that could have eight bonds keep them. That can halve its permittivity.", "r²SCAN+rVV10": 27.9, "r²SCAN": 28.7, "PBEsol": 29.7, "LDA": 27.8, "HSE06": 27.6}], "agreement": {"margin": 0.4, "all methods": {"on_each_member's_sign": {"agree": 4, "disagree": 0}, "on_each_pair's_order": {"agree": 6, "disagree": 0}}, "r²SCAN against r²SCAN+rVV10": {"on_each_member's_sign": {"agree": 4, "disagree": 0}, "on_each_pair's_order": {"agree": 6, "disagree": 0}, "mean_difference": 4.65, "mean_absolute_difference_as_percent_of_the_mean_size": 11.4, "mean_absolute_difference_in_changes_between_members_as_percent_of_their_mean_size": 39.0}, "PBEsol against r²SCAN+rVV10": {"on_each_member's_sign": {"agree": 4, "disagree": 0}, "on_each_pair's_order": {"agree": 6, "disagree": 0}, "mean_difference": 2.62, "mean_absolute_difference_as_percent_of_the_mean_size": 6.4, "mean_absolute_difference_in_changes_between_members_as_percent_of_their_mean_size": 6.9}, "LDA against r²SCAN+rVV10": {"on_each_member's_sign": {"agree": 4, "disagree": 0}, "on_each_pair's_order": {"agree": 6, "disagree": 0}, "mean_difference": -4.6, "mean_absolute_difference_as_percent_of_the_mean_size": 11.3, "mean_absolute_difference_in_changes_between_members_as_percent_of_their_mean_size": 44.0}, "HSE06 against r²SCAN+rVV10": {"on_each_member's_sign": {"agree": 4, "disagree": 0}, "on_each_pair's_order": {"agree": 6, "disagree": 0}, "mean_difference": 2.15, "mean_absolute_difference_as_percent_of_the_mean_size": 5.6, "mean_absolute_difference_in_changes_between_members_as_percent_of_their_mean_size": 25.8}}}, {"quantity": "the monoclinic phase's mean static permittivity", "methods_and_checks": ["DFT, for one domain at 0 K, from structures that the learned potential PET-MAD proposed. Each functional has its own relaxations. Against measurements, the static permittivity of stress-free cells in r²SCAN+rVV10 had errors of −31 to +145% (8 values) in HfO2 and its alloys and −11 to +27% (6 values) in ZrO2 and its alloys."], "members": [{"member": "n = 0 (Zr32O64)", "r²SCAN+rVV10": 19.8, "r²SCAN": 20.1, "PBEsol": 20.6, "LDA": 19.5, "HSE06": 19.2}, {"member": "n = 1 (Zr31ZnO63)", "r²SCAN+rVV10": 19.6, "r²SCAN": 20.0, "PBEsol": 20.5, "LDA": 19.3, "HSE06": 19.2}, {"member": "n = 2 (Zr30Zn2O62)", "r²SCAN+rVV10": 19.2, "r²SCAN": 19.6, "PBEsol": 20.1, "LDA": 19.0, "HSE06": 18.9}, {"member": "n = 3 (Zr29Zn3O61)", "r²SCAN+rVV10": 19.4, "r²SCAN": 19.8, "PBEsol": 20.3, "LDA": 19.1, "HSE06": 19.2}], "agreement": {"margin": 0.2, "all methods": {"on_each_member's_sign": {"agree": 4, "disagree": 0}, "on_each_pair's_order": {"agree": 2, "disagree": 0, "too_close_to_tell": 4}}, "r²SCAN against r²SCAN+rVV10": {"on_each_member's_sign": {"agree": 4, "disagree": 0}, "on_each_pair's_order": {"agree": 3, "disagree": 0, "too_close_to_tell": 3}, "mean_difference": 0.375, "mean_absolute_difference_as_percent_of_the_mean_size": 1.9, "mean_absolute_difference_in_changes_between_members_as_percent_of_their_mean_size": 15.0}, "PBEsol against r²SCAN+rVV10": {"on_each_member's_sign": {"agree": 4, "disagree": 0}, "on_each_pair's_order": {"agree": 3, "disagree": 0, "too_close_to_tell": 3}, "mean_difference": 0.875, "mean_absolute_difference_as_percent_of_the_mean_size": 4.5, "mean_absolute_difference_in_changes_between_members_as_percent_of_their_mean_size": 15.0}, "LDA against r²SCAN+rVV10": {"on_each_member's_sign": {"agree": 4, "disagree": 0}, "on_each_pair's_order": {"agree": 3, "disagree": 0, "too_close_to_tell": 3}, "mean_difference": -0.275, "mean_absolute_difference_as_percent_of_the_mean_size": 1.4, "mean_absolute_difference_in_changes_between_members_as_percent_of_their_mean_size": 15.0}, "HSE06 against r²SCAN+rVV10": {"on_each_member's_sign": {"agree": 4, "disagree": 0}, "on_each_pair's_order": {"agree": 2, "disagree": 0, "too_close_to_tell": 4}, "mean_difference": -0.375, "mean_absolute_difference_as_percent_of_the_mean_size": 1.9, "mean_absolute_difference_in_changes_between_members_as_percent_of_their_mean_size": 65.0}}}]}